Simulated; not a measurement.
{"formula": "Y3MnGaS7", "space_group": "P6_3", "property": "electric field gradients and quadrupole couplings", "method": {"name": "r²SCAN", "program": "dft", "known_error": "In our tests on 74 crystals, none a known magnet or with a U, 83 quadrupole couplings lay typically 10% from the measured ones, but small ones can be far off, and in four salts with nearly degenerate d orbitals Fe's Mössbauer splittings were mostly 1.6 to 3 times too large."}, "notes": ["The gradients are for atoms at rest. Vzz is the tensor's principal value of largest size. A coupling is the size of eQVzz/h, for the isotope's tabulated quadrupole moment Q (Stone, IAEA, INDC(NDS)-0833, 2021). A site's number counts its element's sites in the structure's order.", "The gradients are those of the magnetic state, whose order, uneven filling of the orbitals or slight distortion can give a site a gradient or an asymmetry that the structure's symmetry forbids. Where it makes a site's atoms differ, the largest is given. An NQR line leaves out the hyperfine field of that order, which would split it.", "The remaining notes are on the crystal's structure and ground state.", "r²SCAN can choose the wrong magnetic order, or give one to a crystal that really has none."], "caution": "The crystal's structure or ground state is in some doubt; see the notes after the results.", "structure": {"cell": {"a": 9.693, "c": 6.147}, "sites": [["Y", "6c", 0.1516, 0.3794, 0], ["Mn", "2a", 0, 0, 0.3211], ["Ga", "2b", "1/3", "2/3", 0.4251], ["S", "2b", "1/3", "2/3", 0.7907], ["S", "6c", 0.0912, 0.5724, 0.2658], ["S", "6c", 0.1044, 0.2425, 0.587]], "relaxed_in": "r²SCAN", "starting_structure": "a guess, made by putting other elements into another crystal's structure, and relaxing or resizing it with learned potentials"}, "values": {"sites": {"Y": {"Vzz_1e21_V_per_m2": -5.4, "asymmetry": 0.15}, "Mn": {"Vzz_1e21_V_per_m2": -0.14, "asymmetry": 0.0, "isotope": "55Mn", "quadrupole_coupling_size_MHz": 1.12, "highest_NQR_line_MHz": 0.336}, "Ga": {"Vzz_1e21_V_per_m2": -0.57, "asymmetry": 0.0, "Vzz_axis": "along c (towards a neighbouring S)", "isotope": "69Ga", "quadrupole_coupling_size_MHz": 2.37, "highest_NQR_line_MHz": 1.19}, "S1": {"Vzz_1e21_V_per_m2": 8.12, "asymmetry": 0.0, "isotope": "33S", "quadrupole_coupling_size_MHz": 13.6, "highest_NQR_line_MHz": 6.81}, "S2": {"Vzz_1e21_V_per_m2": 6.14, "asymmetry": 0.11, "isotope": "33S", "quadrupole_coupling_size_MHz": 10.3, "highest_NQR_line_MHz": 5.16}, "S3": {"Vzz_1e21_V_per_m2": 1.82, "asymmetry": 0.61, "isotope": "33S", "quadrupole_coupling_size_MHz": 3.06, "highest_NQR_line_MHz": 1.62}}}, "ground_state": {"method": "r²SCAN", "program": "dft", "energy_above_hull_meV_per_atom": 12, "magnetic_order": "antiferromagnetic"}, "notes_on_the_results": {"notes": ["By Löwdin's projections, Ga's p orbital along the axis of Vzz holds 0.59 electrons, and the two across it 0.57 each on average. These counts move charge from anions to cations, so they compare only between sites with like neighbours, and to about 0.03 electron. In our tests an imbalance of under 0.2 electron followed the gradient poorly.", "The remaining notes are on the crystal's structure and ground state.", "Without a U, the gap in r²SCAN of a compound with moments on an open d shell can be several times too narrow."]}, "run_times": {"this_property": ["r²SCAN single point with electric field gradients (24 atoms, 96 k-points, spin-polarised): 46 s on 16 vCPUs (AMD EPYC).", "r²SCAN single point (24 atoms, 96 k-points, spin-polarised): 56 s on 16 vCPUs (AMD EPYC).", "Together these used 27 vCPU-minutes."]}}